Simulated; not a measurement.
{"formula": "LaSnTe3", "space_group": "C2/m", "property": "effective masses", "method": {"name": "r²SCAN+rVV10 without spin–orbit coupling or phonons, as the bare bands' conductivity masses, averaged over each edge's carriers at 300 K", "program": "The DFT code and BoltzTraP2 26.3.1"}, "notes": ["A carrier's mass is the harmonic mean over directions.", "The distance to the next band is the least at one k-point, among the states within 0.1 eV of the edge.", "Spin–orbit coupling on its heavy atoms can change the masses markedly.", "Coordinates of k are in the reciprocal axes of the conventional cell."], "caution": "Some of these results are doubtful; see the notes after them.", "values": {"electron_mass_mₑ": 0.25, "electron_masses_by_direction_mₑ": {"at 29° from the normal to the ab plane": 0.1, "along b": 0.73, "at 8° from [10−1]": 1.3}, "electron_density_of_states_mass_mₑ": 0.46, "effective_density_of_conduction_states_at_300_K_per_cm3": 7.8e+18, "conduction_bottom_at": "zone-boundary point k = (0, 0, 0.5)", "distance_to_the_next_conduction_band_eV": 1.03, "hole_mass_mₑ": 0.35, "hole_masses_by_direction_mₑ": {"at 7° from the normal to the ab plane": 0.16, "along b": 0.59, "at 7° from a": 2.0}, "hole_density_of_states_mass_mₑ": 0.75, "effective_density_of_valence_states_at_300_K_per_cm3": 1.6e+19, "valence_top_at": "zone-boundary point k = (1, 0, −0.5)", "distance_to_the_next_valence_band_eV": 0.58}, "structure": {"cell": {"a": 18.553, "b": 4.657, "c": 8.512, "beta": 105.06}, "sites": [["La", "4i", 0.2213, 0, 0.2481], ["Sn", "4i", 0.4577, 0, 0.2993], ["Te", "4i", 0.0336, 0, 0.1686], ["Te", "4i", 0.1611, 0, 0.5731], ["Te", "4i", 0.3375, 0, 0.0135]], "relaxed_in": "r²SCAN+rVV10", "starting_structure": "a calculated one from the Alexandria database"}, "ground_state": {"method": "r²SCAN+rVV10", "program": "dft", "energy_above_hull_meV_per_atom": 111, "magnetic_order": "none"}, "notes_on_the_results": {"notes": ["The gap of these bands, 0.15 eV, is well under HSE06's with spin–orbit coupling, 0.31, so a light band's mass is probably too light.", "The remaining notes are on the crystal's structure and ground state.", "In r²SCAN+rVV10, a gap as narrow as this crystal's is often half the real one, or less."], "on_the_method": {"known_error": "These bands' gap is far from HSE06's, which our tests don't cover, and a light band's mass can then be off by a factor of two or more."}}, "run_times": {"this_property": ["r²SCAN+rVV10 single point with band energies, 6 runs (10 atoms, 80 k-points): from 9 s (bands at 50 k-points) to 33 s (bands at 320 k-points) on 16 vCPUs (AMD EPYC), summing to 2.4 min.", "r²SCAN+rVV10 single point with band energies (10 atoms, 80 k-points, bands at 1 k-point): 17 s on 4 vCPUs (AMD EPYC).", "BoltzTraP2, band interpolation and Boltzmann transport (10 atoms, 2 bands, 762 irreducible k-points): 20 s on 4 vCPUs (AMD EPYC).", "Together these used 41 vCPU-minutes."]}}